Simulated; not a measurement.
{"formula": "Tl2PbPu3O12", "space_group": "C2", "property": "band gap", "method": {"name": "HSE06, without phonons or spin–orbit coupling", "program": "dft", "known_error": "We have no test on such magnets, and in our tests on four magnetic dioxides of actinides HSE06 missed the measured gap by 0.3 eV on average."}, "notes": ["Whether the gap is direct is judged in the zone of the magnetic cell, which is twice as large as the crystal's primitive cell and folds its bands.", "Spin–orbit coupling, which is left out, may narrow this gap.", "In our tests on 186 insulators with lead, it took 0.3 eV off the gap in the median, and up to 1.4.", "HSE06 with spin–orbit coupling isn't set up here for magnets.", "The remaining notes are on the crystal's structure and ground state.", "A partly filled 5f shell has several states in r²SCAN, and a calculation can end in one that is up to 0.1 eV per atom above the lowest, with another gap and another ranking of the magnetic orders. An order of the 5f electrons can distort a crystal far more here than it really does: in our tests it strained a cubic one by 3.5%.", "r²SCAN puts the filled 5f levels of plutonium too high and the empty ones too low, so the real gap may be much wider than r²SCAN's, as it was by 1.5 to 2 eV in our tests of three dioxides.", "The ground state's band edges weren't searched for again with spin–orbit coupling, so its gap with that may be too wide. The ground state's two gaps alone don't show whether spin–orbit coupling has inverted the bands.", "r²SCAN can choose the wrong magnetic order, or give one to a crystal that really has none."], "caution": "The crystal's structure or ground state is in some doubt; see the notes after the results.", "values": {"band_gap_eV": 2.48, "gap_type": "indirect, but nearly direct", "least_direct_gap_eV": 2.49, "band_gap_with_spin_orbit_eV": null}, "structure": {"cell": {"a": 11.775, "b": 8.044, "c": 7.236, "beta": 117.42}, "sites": [["Tl", "4c", 0.1, 0, 0.3788], ["Pb", "2a", 0, 0.4727, 0], ["Pu", "2b", 0, 0.507, 0.5], ["Pu", "4c", 0.2483, 0.7559, 0.9978], ["O", "4c", 0.0771, 0.3189, 0.7545], ["O", "4c", 0.0784, 0.6994, 0.7458], ["O", "4c", 0.1368, 0.5062, 0.4518], ["O", "4c", 0.1602, 0.2128, 0.1462], ["O", "4c", 0.1615, 0.8023, 0.1437], ["O", "4c", 0.2365, 0.0062, 0.8957]], "relaxed_in": "r²SCAN", "starting_structure": "a calculated one from the Alexandria database"}, "ground_state": {"method": "r²SCAN", "program": "dft", "energy_above_hull_meV_per_atom": 109, "band_gap_eV": 1.08, "band_gap_with_spin_orbit_eV": 0.77, "magnetic_order": "antiferromagnetic", "kind_of_order_is_decided_in_this_method": false}, "notes_on_the_results": {"notes": ["The remaining notes are on the crystal's structure and ground state.", "The crystal's relaxation began in space group R-3m with 18 atoms in the primitive cell, and didn't keep that symmetry.", "The ground state's moments on plutonium are the spins alone, without the orbital moments that spin–orbit coupling brings. The real moments on plutonium, and their order, may be quite different, or they may vanish.", "Against the structure on which the magnetic orders were first compared, the lowest one's relaxation strains the crystal by up to 1.4% and shifts atoms by up to 0.26 Å."]}, "run_times": {"this_property": ["HSE06 single point with band energies, 2 runs (36 atoms, 12 k-points, bands at 6 k-points, spin-polarised): 15 to 33 min each on 32 vCPUs (Intel Xeon).", "PBEsol+U single point, 2 runs (36 atoms, 4 k-points, spin-polarised): 42 s to 3.7 min each on 4 vCPUs (Intel Xeon).", "PBEsol+U single point (36 atoms, 4 k-points, spin-polarised): 49 s on 16 vCPUs (AMD EPYC).", "PBEsol+U search for the lowest filling of the orbitals (36 atoms, 4 k-points, spin-polarised, light settings): 10 min on 4 vCPUs (Intel Xeon).", "Together these used 26 vCPU-hours."]}}